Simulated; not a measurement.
{"formula": "CsTlSnSe3", "space_group": "C2/m", "property": "Bader charges", "method": {"name": "r²SCAN+rVV10, with Bader's analysis of the density", "program": "our DFT code", "known_error": "In our tests on over 100 crystals, our DFT code's and VASP's mean charges of an element differed by 0.01 e in the median, and by about 0.3 e at most, in perchlorates, where our DFT code's match a calculation with all the electrons."}, "notes": ["Sites are numbered by element in the order of the structure's list, and are given only where an element's atoms differ by 0.05 e or more.", "A Bader charge is not an oxidation state: in a salt it's usually smaller, and in an alloy it also counts how the atoms share the space.", "Our own script averages the atoms' charges, and gives any maximum of the density on a bond between two like atoms of a non-metal or metalloid to those atoms.", "The values leave out spin–orbit coupling.", "The remaining notes are on the crystal's structure and ground state.", "The gap in r²SCAN+rVV10 is typically 20 to 30% too narrow, by our tests."], "structure": {"cell": {"a": 13.89, "b": 7.193, "c": 10.259, "beta": 124.8}, "sites": [["Cs", "4i", 0.1988, 0, 0.8346], ["Tl", "4i", 0.3983, 0, 0.6075], ["Sn", "4i", 0.1241, 0, 0.1986], ["Se", "4g", 0, 0.2649, 0], ["Se", "4i", 0.1186, 0, 0.4354], ["Se", "4i", 0.3264, 0, 0.2625]], "relaxed_in": "r²SCAN+rVV10", "starting_structure": "a calculated one, made by putting other elements into a structure from the Materials Project or the Crystallography Open Database and relaxing it with the learned potential PET-OMat"}, "values": {"mean_charges_e": {"Cs": 0.81, "Tl": 0.56, "Sn": 1.24, "Se": -0.87}, "charges_of_unlike_sites_e": {"Se1": -0.83, "Se2": -0.87, "Se3": -0.9}, "mean_basin_volumes_Å3": {"Cs": 38.9, "Tl": 33.6, "Sn": 20.8, "Se": 39.0}}, "ground_state": {"method": "r²SCAN+rVV10", "program": "our DFT code", "energy_above_hull_meV_per_atom": 5, "magnetic_order": "none"}, "run_times": {"this_property": ["Our DFT code, r²SCAN+rVV10 single point with Bader charges (12 atoms, 108 k-points): 30 s on 16 vCPUs (Intel Xeon)."]}}